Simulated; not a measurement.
{"formula": "Ba3Sr2Si2N6", "space_group": "C2/c", "property": "electronic permittivity and Born charges", "method": {"name": "HSE06 perturbation theory, with the ions held, on the structure from r²SCAN", "program": "dft", "known_error": "In our tests of HSE06 on 19 crystals without moments, the electronic permittivity was typically 2% from the measured one, and at worst 35% too low."}, "notes": ["The indices and the reflectance, at normal incidence, hold well below the gap and above the vibrations, and the polarisability is by Clausius and Mossotti's relation. A single permittivity is a mean over directions, and the single index and the reflectance follow from the mean electronic permittivity. The principal indices are listed lowest first, and the birefringence is their spread.", "Tensors have x along a and y in the plane of a and b, and a Born tensor is that of the atom at its site's listed position, with a row for each direction of the field. An element's sites are numbered in the structure's order.", "The structure's stability wasn't tested in HSE06.", "The remaining notes are on the crystal's structure and ground state.", "The gap in r²SCAN is typically 20 to 30% too narrow, by our tests."], "values": {"electronic_permittivity": 5.03, "refractive_index": 2.24, "principal_refractive_indices": [2.223, 2.253, 2.254], "birefringence": 0.031, "reflectance_below_the_gap": 0.147, "electronic_polarisability_Å3_per_formula_unit": 32.4, "electronic_permittivity_tensor": [[5.08, 0, -0.02], [0, 5.08, 0], [-0.02, 0, 4.95]], "born_charges_e": [{"site": "Ba1", "mean": 2.65, "tensor": [[2.55, 0, -0.18], [0, 2.4, 0], [-0.18, 0, 3.0]]}, {"site": "Ba2", "mean": 2.65, "tensor": [[2.67, -0.05, -0.11], [-0.15, 3.07, -0.1], [-0.06, -0.14, 2.2]]}, {"site": "Sr", "mean": 2.32, "tensor": [[2.36, -0.32, 0.12], [-0.35, 2.0, 0.48], [-0.02, 0.41, 2.6]]}, {"site": "Si", "mean": 2.59, "tensor": [[2.96, -0.06, -0.03], [-0.08, 2.07, -0.85], [-0.14, -0.85, 2.73]]}, {"site": "N1", "mean": -2.99, "tensor": [[-3.38, 0.61, -0.37], [0.4, -2.72, 0.19], [-0.25, 0.17, -2.88]]}, {"site": "N2", "mean": -2.98, "tensor": [[-3.41, -0.48, 0.52], [-0.39, -2.55, 0.46], [0.55, 0.48, -2.99]]}, {"site": "N3", "mean": -2.9, "tensor": [[-2.48, -0.2, -0.04], [-0.18, -3.07, 0.16], [0.02, 0.27, -3.17]]}]}, "structure": {"cell": {"a": 10.289, "b": 6.895, "c": 13.564, "beta": 100.5}, "sites": [["Ba", "4e", 0, 0.1032, 0.25], ["Ba", "8f", 0.0576, 0.2336, 0.9918], ["Sr", "8f", 0.1548, 0.4377, 0.7128], ["Si", "8f", 0.2235, 0.3561, 0.4241], ["N", "8f", 0.0683, 0.4482, 0.3744], ["N", "8f", 0.1601, 0.0841, 0.6509], ["N", "8f", 0.2168, 0.0943, 0.4447]], "relaxed_in": "r²SCAN", "starting_structure": "a guess, made by putting other elements into another crystal's structure, and relaxing or resizing it with learned potentials"}, "ground_state": {"method": "r²SCAN", "program": "dft", "energy_above_hull_meV_per_atom": 0, "magnetic_order": "none"}, "run_times": {"this_property": ["HSE06 single point (26 atoms, 9 k-points): 11 s on 16 vCPUs (AMD EPYC).", "HSE06 DFPT permittivity and Born charges with their ground state (26 atoms, 9 k-points, 72-point k-mesh for the field's response in a reduced basis, 4-point k-mesh for the exact exchange in that response): 73 min on 32 vCPUs (Intel Xeon).", "Together these used 39 vCPU-hours."]}}